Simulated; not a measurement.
{"formula": "KCu4AsS4", "space_group": "P2_1", "property": "an insulator's quasiparticle gap, as photoemission measures it", "method": {"name": "G₀W₀, starting from the crystal as relaxed in r²SCAN", "program": "dft", "settings": {"start": "PBE"}, "as_run": ["G₀W₀ from PBE, by the DFT code, on the structure that r²SCAN relaxed in the DFT code, with the screening's full dependence on frequency and without spin–orbit coupling or phonons."], "by_quantity": ["band gap, least direct gap: G₀W₀ from PBE"], "in_general": "One step of many-body perturbation theory corrects a starting functional's band edges for screened exchange and correlation. Excitons, phonons and spin–orbit coupling, which usually lower absorption edges, are left out. Started from r²SCAN it averaged 0.1 eV above 24 simple solids' measured gaps, and started from HSE06 0.3, scattering by 0.2. Those tests extrapolated the basis, where this calculation takes the DFT code's correction for it, and their errors needn't hold where compact d or f levels form a band edge. The DFT code calculates the quasiparticle levels. Our own scripts extrapolate them in k-points, apply the DFT code's correction for the incomplete basis, interpolate the corrections onto the crystal's denser bands, and for heavy atoms may estimate spin–orbit coupling from its effect in r²SCAN.", "caveats": ["One step of GW depends on its start. From PBE it usually leaves gaps too narrow, most with shallow filled d levels, or where it more than doubles PBE's gap."]}, "notes": ["G₀W₀ from PBE, by the DFT code, on the structure that r²SCAN relaxed in the DFT code, with the screening's full dependence on frequency and without spin–orbit coupling or phonons."], "caution": "Some of these results are doubtful; see the notes after them.", "values": {"band_gap_by_G₀W₀_from_PBE_in_eV": 2.21, "least_direct_gap_by_G₀W₀_from_PBE_in_eV": 2.22, "excess_of_the_least_direct_gap_over_the_band_gap_by_G₀W₀_from_PBE_in_eV": 0}, "structure": {"cell": {"a": 6.498, "b": 6.388, "c": 9.571, "beta": 102.97}, "sites": [["K", "2a", 0.1749, 0, 0.1363], ["Cu", "2a", 0.1347, 0.4907, 0.3889], ["Cu", "2a", 0.2065, 0.143, 0.5462], ["Cu", "2a", 0.4242, 0.1156, 0.8739], ["Cu", "2a", 0.48, 0.8543, 0.514], ["As", "2a", 0.3014, 0.6392, 0.7474], ["S", "2a", 0.0375, 0.4421, 0.6017], ["S", "2a", 0.1138, 0.9059, 0.8082], ["S", "2a", 0.3438, 0.4379, 0.9481], ["S", "2a", 0.4391, 0.622, 0.341]], "relaxed_in": "r²SCAN", "starting_structure": "a measured one from the Crystallography Open Database"}, "notes_on_the_results": {"notes": ["Band gap by G₀W₀: 2.21 eV, direct, at a point near k = (0.2, 0, −0.17). Other k-points, in another valley or along a flat band, lie so near an edge in energy that whether the gap is direct is too close to tell. Taken at face value, the valence band is 0.05 eV lower at the zone-boundary point k = (0, 0, 0.5) than at a point near k = (0.2, 0, −0.17), and the conduction band is about as high at the zone-boundary point k = (0, 0, 0.5) as at a point near k = (0.2, 0, −0.17). In r²SCAN the conduction-band bottom is at the zone-boundary point k = (0, 0, 0.5), where G₀W₀'s band is too near its own bottom to tell which is lower. Here k is in the reciprocal axes of the conventional cell.", "In PBE, G₀W₀'s two edge states lie 1.28 eV apart. With bare exact exchange in place of PBE's exchange and correlation they would lie 9.7 eV apart, so screening takes back 7.4 eV. The quasiparticles' weights Z are 0.69 at the top and 0.76 at the bottom.", "Convergence: 16 k-points, with the screening and the empty bands cut off at 100 eV, give an unconverged 1.81 eV between the final edge states. Extrapolating the mesh, from 8 and 16 points, changes that by −0.01 eV. The DFT code's own correction for the incomplete basis, taken from two further runs on that finer mesh, one without it and one with it and with the program's own choice of bands and screening cutoff, changes those states' separation by +0.41 eV. The numerical error is about ±0.25 eV, mostly from the basis. That error's share from the basis isn't measured for this crystal, but is taken as 40% of the correction, and at least 0.25 eV.", "The compact d levels of Cu converge very slowly with the basis in GW, so where they form a band edge, the gap rests on the DFT code's correction for that basis, and may be off by a few tenths of an eV. Spin–orbit coupling narrows r²SCAN's gap by 0.03 eV."], "on_the_method": {"caveats": ["The compact d levels of Cu converge very slowly with the basis in GW, so where they form a band edge, the gap rests on the DFT code's correction for that basis, and may be off by a few tenths of an eV.", "The numerical error is about ±0.25 eV, mostly from the basis. That error's share from the basis isn't measured for this crystal, but is taken as 40% of the correction, and at least 0.25 eV."], "uncertainty_of_the_calculation": {"band gap": "0.25 eV"}}}, "run_times": {"this_calculation": ["G₀W₀@PBE quasiparticle energies with their ground state, 2 runs (20 atoms, 1,003 bands, 100 eV screening cutoff): 12 min (8 k-points) and 35 min (16 k-points) on 16 vCPUs (Intel Xeon).", "G₀W₀@PBE quasiparticle energies without the basis correction, with their ground state (20 atoms, 16 k-points, 1,003 bands, 100 eV screening cutoff): 53 s on 16 vCPUs (Intel Xeon).", "G₀W₀@PBE quasiparticle energies with the basis correction, with their ground state (20 atoms, 16 k-points, 638 bands, 100 eV screening cutoff): 56 s on 16 vCPUs (Intel Xeon).", "r²SCAN single point with band energies, 2 runs (20 atoms, 24 k-points): 25 s (bands at 3 k-points) and 26 s (bands at 2 k-points) on 4 vCPUs (Intel Xeon).", "r²SCAN+SOC single point with band energies (20 atoms, 24 k-points, with a search for the band edges over many further k-points): 55 s on 16 vCPUs (Intel Xeon).", "Together these used 13 vCPU-hours."]}}